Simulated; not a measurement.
{"formula": "Mg2GeO4", "space_group": "Fd-3m", "property": "band gap", "method": {"name": "HSE06, without phonons or spin–orbit coupling, but for the values that name the coupling", "program": "dft"}, "notes": ["The remaining notes are on the crystal's structure and ground state.", "The measured crystal that matches it was made under high pressure, and may be only metastable at normal pressure."], "caution": "The crystal's structure or ground state is in some doubt; see the notes after the results.", "values": {"band_gap_eV": 5.22, "gap_type": "direct", "valence_top_at": "Γ", "conduction_bottom_at": "Γ", "least_direct_gap_eV": 5.22, "band_gap_with_spin_orbit_eV": 5.21}, "measured": ["Measured on Mg2GeO4 (spinel, Fd-3m): optical gap 5.1 eV (film, spectroscopic ellipsometry)."], "structure": {"origin_choice": 2, "cell": {"a": 8.248}, "sites": [["Mg", "16c", 0, 0, 0], ["Ge", "8b", 0.375, 0.375, 0.375], ["O", "32e", 0.2502, 0.2502, 0.2502]], "relaxed_in": "r²SCAN", "starting_structure": "a measured one from the Crystallography Open Database"}, "ground_state": {"method": "r²SCAN", "program": "dft", "energy_above_hull_meV_per_atom": 0, "band_gap_eV": 4.12, "magnetic_order": "none"}, "notes_on_the_results": {"notes": ["The gap with spin–orbit coupling is HSE06's, less the 0.01 eV that the coupling takes from the gap in r²SCAN on this structure.", "The remaining notes are on the crystal's structure and ground state.", "Learned potentials relaxed some other structures of this formula and put them higher, and DFT didn't calculate them, so one may still be lower."], "on_the_method": {"known_error": "In our tests on crystals other than halides to which it gave 4 to 6 eV, HSE06 missed 14 measured band gaps by 0.4 eV on average, nearly always too narrow, and 28 edges of absorption by as much, either way."}}, "run_times": {"this_property": ["HSE06 single point (14 atoms, 4×4×4 k-mesh): 6 s on 16 vCPUs (AMD EPYC).", "r²SCAN+SOC single point with band energies (14 atoms, 4×4×4 k-mesh, with a search for the band edges): 41 s on 16 vCPUs (AMD EPYC).", "Together these used 13 vCPU-minutes.", "Of these, the runs added for a study of the band edges with spin–orbit coupling used 11 vCPU-minutes."]}}